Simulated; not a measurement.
{"formula": "C6H14MgN8O14", "space_group": "P-1", "property": "relaxed structure and formation energy", "method": {"name": "r²SCAN+rVV10", "program": "dft", "known_error": "On molecular and organic crystals with hydrogen in our tests, none with a Hubbard U, it put 14 formation energies 0.1 eV per atom below their measured enthalpies, and made volumes 5% too small, on average. Its competing phases and elements may have used any of our builds. Put on one zero, their energies agreed within 0.13 meV per atom in nine of ten, but about one magnetic run in fifty ended in another state."}, "notes": ["The hull is built from a list of measured and predicted phases of these elements, in the same method. Most of those were relaxed by a learned potential and then loosely by DFT, which in a few left the potential's cell as it was.", "The formation energy leaves out zero-point energy, which matters with so much hydrogen.", "The cohesive energy is relative to free atoms, and not to free molecules.", "An organic compound can lie far above the hull and still keep, since its bonds change only over high barriers.", "The groups are judged by their atoms' distances, and leave out bonds to metals.", "A label such as C1 counts that element's sites, in the structure's order.", "The formation energy is relative to hcp Mg, graphite, O₂ molecules, N₂ molecules and H₂ molecules.", "Our list of phases has no other structure of this formula, so none was compared.", "In a crystal of molecules, the gap in r²SCAN+rVV10 was typically 35 to 45% narrower than by G₀W₀ in our tests."], "caution": "Some of these results are doubtful; see the notes after them.", "values": {"formation_energy_eV_per_atom": -0.56, "energy_above_hull_meV_per_atom": 464, "cohesive_energy_eV_per_atom": 4.26, "band_gap_eV": 2.55, "gap_is_direct": false, "least_direct_gap_eV": 2.6, "density_g_per_cm3": 1.84, "volume_Å3_per_atom": 9.39, "magnetic_order": "none", "covalent_groups_of_non_metals_per_formula_unit": {"C3HN4O4": 2, "H2O": 6}, "dimensions_of_bonding": 0, "is_polar": false, "nearest_neighbours_Å": {"O–H": 0.96, "C–H": 1.08, "O–N": 1.23, "C–N": 1.33, "C–C": 1.39, "Mg–O": 2.04}, "neighbours": {"Mg": "6 O (2 at 2.04, 2 at 2.05 and 2 at 2.06 Å) [MgO₆ octahedron]", "C1": "1 H at 1.08 Å, 1 N at 1.34 Å and 1 C at 1.39 Å (N–C–C 110°)", "C2": "2 C at 1.39 and 1.42 Å and 1 N at 1.41 Å", "C3": "2 N at 1.33 and 1.42 Å and 1 C at 1.42 Å", "O1, O4, O6 and O7": "1 N at 1.23 to 1.24 Å", "O2, O3 and O5": "2 H at 0.96 to 0.99 Å (107 to 109° apart) and 1 Mg at 2.04 to 2.06 Å", "N1 and N2": "2 O at 1.23 to 1.24 Å (123 to 124° apart) and 1 C at 1.41 to 1.42 Å", "N3 and N4": "1 C at 1.33 to 1.34 Å and 1 N at 1.34 Å (C–N–N 108 to 109°)", "H1, H2 and H5": "1 O at 0.97 Å, facing 1 O at 1.82 to 1.95 Å (O–H···O 156 to 168°)", "H3": "1 C at 1.08 Å", "H4 and H6": "1 O at 0.99 Å, facing 1 N at 1.75 to 1.83 Å (O–H···N 166 to 176°)", "H7": "1 O at 0.96 Å, facing 1 O at 2.17 Å (O–H···O 131°)"}, "lowest_mixture_of_other_formulas": [{"formula": "NH4HCO3", "space_group": "Pccn", "share_of_atoms": 0.581, "formation_energy_eV_per_atom": -0.965, "structure_is_from": "the Materials Project"}, {"formula": "C3H3O3N3", "space_group": "C2/c", "share_of_atoms": 0.14, "formation_energy_eV_per_atom": -0.711, "structure_is_from": "the Materials Project"}, {"formula": "MgCO3", "space_group": "R-3c", "share_of_atoms": 0.116, "formation_energy_eV_per_atom": -2.26, "structure_is_from": "the Materials Project"}, {"formula": "N2", "space_group": "P4_2/mnm", "share_of_atoms": 0.093, "formation_energy_eV_per_atom": -0.047, "structure_is_from": "the Materials Project"}, {"formula": "CO2", "space_group": "Pa-3", "share_of_atoms": 0.07, "formation_energy_eV_per_atom": -1.384, "structure_is_from": "the Materials Project"}], "energy_above_that_mixture_meV_per_atom": 464}, "measured": ["Measured at 150 K: a = 6.115 Å, b = 7.953 Å, c = 9.046 Å, α = 77.74°, β = 82.59° and γ = 81.13° (Zeitschrift für Kristallographie - New Crystal Structures, 2019; COD 8105896). The relaxed volume is 4.4% smaller. In the measured cell, the relaxed fractional coordinates put the farthest atom 0.50 Å from its measured place.", "Measured: volume 9.83 Å³/atom (150 K, diffraction)."], "structure": {"cell": {"a": 6.138, "b": 7.788, "c": 8.955, "alpha": 76.14, "beta": 80.4, "gamma": 78.33}, "sites": [["Mg", "1a", 0, 0, 0], ["C", "2i", 0.2832, 0.6735, 0.4629], ["C", "2i", 0.3498, 0.6729, 0.6042], ["C", "2i", 0.4605, 0.2405, 0.44], ["O", "2i", 0.0662, 0.5427, 0.7531], ["O", "2i", 0.1512, 0.218, 0.9691], ["O", "2i", 0.1016, -0.0102, 0.7701], ["O", "2i", 0.1626, 0.1167, 0.4218], ["O", "2i", 0.2878, 0.8289, 0.0596], ["O", "2i", 0.3513, 0.5502, 0.8637], ["O", "2i", 0.3868, 0.1948, 0.2129], ["N", "2i", 0.2518, 0.5856, 0.7495], ["N", "2i", 0.3277, 0.1822, 0.3523], ["N", "2i", 0.4219, 0.7527, 0.3469], ["N", "2i", 0.4226, 0.1936, 0.5941], ["H", "2i", -0.0079, 0.0281, 0.3001], ["H", "2i", 0.0868, 0.3371, 0.9164], ["H", "2i", 0.1456, 0.6194, 0.4413], ["H", "2i", 0.2088, 0.0657, 0.7074], ["H", "2i", 0.2268, 0.2314, 0.0512], ["H", "2i", 0.3599, 0.8006, 0.1557], ["H", "2i", 0.3703, 0.7528, 0.9917]], "relaxed_in": "r²SCAN+rVV10", "before_relaxation": {"source": "a measured one from the Crystallography Open Database", "space_group": "P-1", "cell": {"a": 6.115, "b": 7.953, "c": 9.046, "alpha": 77.74, "beta": 82.59, "gamma": 81.13}, "sites": [["Mg", "1a", 0, 0, 0], ["C", "2i", 0.271, 0.6697, 0.4541], ["C", "2i", 0.3458, 0.6654, 0.5936], ["C", "2i", 0.4704, 0.2425, 0.4457], ["O", "2i", 0.0746, 0.5189, 0.7347], ["O", "2i", 0.0889, 0.2394, 0.9901], ["O", "2i", 0.0939, 0.0185, 0.771], ["O", "2i", 0.163, 0.1244, 0.4181], ["O", "2i", 0.3164, 0.8869, 0.0494], ["O", "2i", 0.3585, 0.5396, 0.8462], ["O", "2i", 0.3797, 0.2097, 0.2171], ["N", "2i", 0.2555, 0.5712, 0.7345], ["N", "2i", 0.3276, 0.1906, 0.354], ["N", "2i", 0.3998, 0.7566, 0.3426], ["N", "2i", 0.4391, 0.1881, 0.5953], ["H", "2i", 0.0051, 0.019, 0.2705], ["H", "2i", 0.1094, 0.2941, 0.8946], ["H", "2i", 0.1467, 0.6184, 0.4401], ["H", "2i", 0.193, 0.068, 0.719], ["H", "2i", 0.221, 0.2287, 0.0233], ["H", "2i", 0.353, 0.84, 0.138], ["H", "2i", 0.367, 0.8127, 0.9902]]}}, "notes_on_the_results": {"notes": ["DFT reaches this structure both by itself and after a learned potential has taken the relaxation's first steps. No distortion of lower symmetry was looked for, except any that an order of spins or orbitals brings, so the crystal may be unstable against one.", "The crystal's relaxation moved far from the starting structure.", "The strongest bonds, judged by their lengths, form separate MgO₆H₁₂ and C₃HO₄N₄ groups, and the shortest contact between those is N–H at 1.75 Å. Between atoms other than H it is O–N at 2.72 Å.", "The relaxed crystal is itself among the listed phases, and the Materials Project or the COD lists a sample in its space group.", "No moments survive from a start with parallel spins.", "The band gap is indirect, from the zone-boundary point k = (0, 0.5, 0.5) to Γ. The least direct gap lies at Γ. Here k is in the reciprocal axes of the conventional cell."]}, "run_times": {"relaxation_and_ground_state": ["The learned potential PET-MAD, first guess at the structure, which DFT may not use (43 atoms): 22 s on 4 vCPUs (AMD EPYC).", "r²SCAN+rVV10 single point, 2 runs (43 atoms, 24 k-points, spin-polarised): 10 to 14 s each on 16 vCPUs.", "r²SCAN+rVV10 relaxation, 4 runs (43 atoms): from 16 s (18 k-points, 9 steps) to 43 s (24 k-points, 19 steps) on 16 vCPUs, summing to 1.8 min.", "r²SCAN+rVV10 single point with band energies, 2 runs (43 atoms, 24 k-points): 12 s (bands at 30 k-points) and 13 s (bands at 117 k-points) on 16 vCPUs (AMD EPYC).", "Together these used 44 vCPU-minutes."]}}